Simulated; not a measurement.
{"molecule": "Mo(C6H6)2", "what": "The cross section and rate for the ionisation of bis(benzene)molybdenum by electrons, with its polarisability, in the gas", "formula": "C12H12Mo", "ligands": {"C6H6": "benzene"}, "about": "Each species is calculated as one molecule in vacuum, in its lowest form found. Molecules are chosen to fill series, and some have never been made.", "series": ["The ions of M(C6H6)2, in the gas", "The ions of MoL2 (L neutral), in the gas", "The ions of Mo(C6H6)₂₋ₙ(CO)ₙ, in the gas"], "method": {"structure": "The lowest form found of the neutral, a singlet, from starts that the learned potential OrbMol-v2 proposed. It was relaxed in ωB97X-D3(BJ), in PySCF.", "cross_section": "The binary-encounter-Bethe (BEB) model of Kim and Rudd (Phys. Rev. A 50, 3954), a formula with no fitted constant, on the binding and kinetic energies of Hartree–Fock orbitals from PySCF 2.15.1. Those are in def2-TZVP. The level with the largest share (100%) of the orbital that ωB97X-D3(BJ)'s ion lacks is moved to ωB97M-V's vertical ionisation energy, as is any that lies above that, and the others keep Hartree–Fock's energies, which are often too deep. The rates depend strongly on those levels, so they're rougher than the peak. It's the total over all the ions that a collision gives, but leaves out excitation followed by autoionisation. Orbitals of like energies are listed together. Atoms beyond Ne have that basis uncontracted, and SBKJC core potentials, after Huo and Kim (Chem. Phys. Lett. 319, 576). Ionisation from those cores is left out.", "on_G₀W₀'s_levels": "The same sum, on ωB97X-D3(BJ)'s orbitals in that basis, with their binding energies from PySCF's G₀W₀ (density-fitted, by analytic continuation), and with no level moved. Each estimates a band of the photoelectron spectrum, without spin–orbit coupling, though beyond about 20 eV a real band often breaks up into satellites. Levels that DFT puts deeper than 40 eV only keep DFT's energies, and are marked so. A level's make-up is Löwdin's, in the free atoms' orbitals.", "dipole_and_polarisability": "ωB97M-V without its VV10 term, in PySCF, with all electrons in x2c-TZVPPall and diffuse functions. The polarisability is the electronic part alone, from the dipole in small static fields."}, "checks_against_measurements": ["On 1 measured peak cross section of a transition metal's compound, BEB on Hartree–Fock's levels is off by 0.30 Å² (2.0%), but that is too few to judge. BEB on G₀W₀'s levels is off by 9.7%.", "The rates, and the cross sections away from the peak, aren't checked.", "On 23 measured first photoelectron bands of transition metals' compounds (mostly closed shells), G₀W₀ is off by a mean of 0.25 eV (2.6%) and at most 0.7 eV, which passes the limit of 5% that was set beforehand. Their deeper levels aren't checked.", "On 16 measured polarisabilities (of hydrides, halides, three metallocenes and OsO4), ωB97M-V is off by a mean of 0.31 Å³ (3.6%), which passes the limit of 6% that was set beforehand, as do its trends. It had no case like this one, so this counts as unchecked."], "vertical_ionisation_energy_eV": {"ωB97M-V": 5.25, "PBE0-D3(BJ)": 5.27, "r²SCAN-D4": 5.3, "B2GP-PLYP-D3(BJ)": 5.48}, "Hartree–Fock_orbitals_[binding_eV,kinetic_eV,electrons]": [[6.4, 37.7, 4], [6.9, 49.2, 2, "moved to the ionisation energy"], [10.2, 28.7, 4], [10.6, 31.4, 4], [13.0, 28.8, 2], [13.5, 36.7, 8], [14.7, 24.4, 2], [16.2, 31.1, 8], [16.6, 38.9, 4], [17.5, 34.2, 4], [19.0, 26.1, 2], [19.6, 25.0, 2], [22.4, 38.4, 8], [27.7, 41.7, 8], [30.7, 41.4, 2], [31.6, 37.9, 2], [48.2, 48.7, 6], [79.2, 32.5, 2], [305.9, 435.9, 24]], "BEB_cross_section_Å²": {"8 eV": 2.28, "10 eV": 4.26, "12 eV": 6.67, "15 eV": 10.4, "20 eV": 16.9, "30 eV": 26.3, "50 eV": 33.6, "70 eV": 34.8, "100 eV": 33.3, "200 eV": 26.0, "500 eV": 15.1, "1000 eV": 9.11}, "its_peak": {"eV": 68, "Å²": 34.8}, "BEB_rate_coefficient_for_Maxwellian_electrons_m³_per_s": {"kT = 2 eV": {"value": 5.4e-15, "with_the_methods'_highest_and_lowest_ionisation_energies": [5e-15, 5.4e-15]}, "kT = 3 eV": {"value": 2.2e-14, "with_the_methods'_highest_and_lowest_ionisation_energies": [2.1e-14, 2.2e-14]}, "kT = 5 eV": {"value": 8.2e-14, "with_the_methods'_highest_and_lowest_ionisation_energies": [8e-14, 8.2e-14]}, "kT = 10 eV": {"value": 3e-13, "with_the_methods'_highest_and_lowest_ionisation_energies": [3e-13, 3e-13]}}, "on_G₀W₀'s_levels": {"G₀W₀_levels_[binding_eV,kinetic_eV,electrons,make-up]": [[5.2, 47.2, 2, "85% Mo 4d"], [6.3, 39.2, 4, "59% Mo 4d, 40% C 2p"], [9.6, 30.3, 4, "96% C 2p"], [10.1, 33.6, 4, "80% C 2p"], [11.8, 30.1, 2, "94% C 2p"], [12.1, 37.4, 8, "69% C 2p, 30% H 1s"], [13.1, 25.4, 2, "90% C 2p"], [14.6, 31.7, 8, "70% C 2p, 25% H 1s"], [14.6, 39.3, 4, "95% C 2p"], [15.7, 35.2, 4, "41% H 1s, 35% C 2p"], [17.1, 26.5, 2, "63% C 2p, 27% H 1s"], [17.5, 25.2, 2, "56% C 2p, 26% H 1s"], [19.4, 39.2, 8, "49% C 2p, 32% C 2s"], [23.4, 42.6, 8, "58% C 2s, 26% C 2p"], [25.8, 42.0, 2, "70% C 2s"], [26.4, 38.5, 2, "63% C 2s"], [43.1, 48.9, 6, "96% Mo 4p", "DFT's"], [70.0, 32.8, 2, "93% Mo 4s", "DFT's"], [279.9, 435.4, 24, "99% C 1s", "DFT's"]], "BEB_cross_section_Å²": {"8 eV": 2.48, "10 eV": 4.6, "12 eV": 7.3, "15 eV": 12.1, "20 eV": 20.0, "30 eV": 30.8, "50 eV": 38.5, "70 eV": 39.5, "100 eV": 37.6, "200 eV": 29.1, "500 eV": 16.8, "1000 eV": 10.1}, "its_peak": {"eV": 66, "Å²": 39.6}, "BEB_rate_coefficient_for_Maxwellian_electrons_m³_per_s": {"kT = 2 eV": 6e-15, "kT = 3 eV": 2.4e-14, "kT = 5 eV": 9.5e-14, "kT = 10 eV": 3.5e-13}, "agreement": "Its first level, at 5.20 eV, is 1% below ωB97M-V's vertical ionisation energy. Its peak is 14% above that on Hartree–Fock's levels, and its rate at kT = 3 eV is 13% above theirs."}, "in_ωB97M-V": {"dipole_moment_D": 0.0, "mean_polarisability_Å³": 24.9}, "atoms_in_ωB97X-D3(BJ)_Å": "Mo 0.000 0.000 0.000; C -0.803 1.180 -1.755; C -1.412 -0.105 -1.764; C -0.604 -1.275 -1.768; C 0.813 -1.160 -1.764; C 1.422 0.124 -1.756; C 0.615 1.295 -1.750; H -1.423 2.079 -1.732; H -2.501 -0.193 -1.749; H -1.072 -2.261 -1.756; H 1.433 -2.059 -1.748; H 2.511 0.212 -1.733; H 1.083 2.281 -1.724; C -1.181 -0.810 1.751; C 0.100 -1.428 1.752; C 1.275 -0.627 1.760; C 1.169 0.791 1.768; C -0.112 1.408 1.767; C -1.287 0.607 1.758; H -2.083 -1.425 1.725; H 0.181 -2.516 1.728; H 2.259 -1.101 1.742; H 2.072 1.406 1.755; H -0.193 2.497 1.754; H -2.270 1.082 1.738", "run_times": ["ωB97X-D3(BJ) relaxations of a neutral species, with its vibrations, and its single points in four functionals and with spin–orbit coupling, and its ions at that structure, its Hartree–Fock orbitals and its dipole in small fields, in PySCF (25 atoms): 1,614 s on 16 vCPUs (AMD EPYC).", "ωB97X-D3(BJ) single points of a neutral and its cation, with the neutral's Hartree–Fock orbitals and G0W0 levels, in PySCF (25 atoms): 858 s on 16 vCPUs (AMD EPYC)."]}